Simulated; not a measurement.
{"step": "TiHNCl* → TiNCl* + H*", "face": "TiN(100)", "about": "Part of a network of reactions for the thermal atomic layer deposition of TiN on itself. The slab was cut from the crystal at rev-vdW-DF2's lattice (a = 4.230 Å), and is 6.4 Å thick, with its lowest 50% of atoms held and N and Ti outermost. In rev-vdW-DF2 it had the lowest surface energy of 6 endings with the film's own formula, of 6 low-index faces that aren't polar, each in its smallest cell. In rev-vdW-DF2's tests of this slab with Cl, CO and an adatom, a finer k-mesh than the energies' moved an energy of adsorption by up to 0.03 eV (1.4%), a wider cell (where the site was the same) by 0.010 eV (0.5%), and more held layers by 0.12 eV (6.2%), where the percentages are of those energies' mean size. Its low work function can bring the program's warning of density in the vacuum, but 7.5 Å more vacuum moved the energies of NH₃, NH₂ and Br by under 0.001 eV (0.1% of their binding). Vibrations are taken on a rigid slab, so by the reduced mass the stretch of a bond to one of its N, other than H's, can be a quarter or more too low.", "method": "Plane-wave PAW DFT in our DFT code. rev-vdW-DF2 made the structures and vibrations, from starts that learned potentials proposed, and r²SCAN+rVV10, optB88-vdW and RPBE are single points on those structures. optB88-vdW is close kin to rev-vdW-DF2, so their agreement shows little, and RPBE has no dispersion, so it binds large fragments too weakly. A star marks what is adsorbed. Each fragment is alone in its cell on a clean face, where a film that grows is crowded and rough. Energies are electronic, with no zero-point energy unless they say so. The slab is Ti48N48, with its lowest 48 atoms held, in a cell of 1.07 nm² by 22.5 Å, with a dipole correction. Its k-mesh is 2×2 shifted for structures and 3×3 for energies, which are extrapolated from a Gaussian smearing of 0.2 eV. Each energy had a search for lower electronic states. rev-vdW-DF2's also tested for a magnet, and the other methods have spin only where it found one. Wavenumbers are with the slab held still, so by the reduced mass the stretch of a bond to one of its atoms is too low, by up to about half where that atom is much the lighter. Reactants and products are each at their lowest found, and apart, from runs that aren't among those timed here. Atoms count as bonded within 1.22 times the sum of their covalent radii plus 0.1 Å, and hollows of different stacking aren't told apart.", "search": "The learned potential PET-MAD began 18 scans and 40 guesses with the bonds half made, and refined the lowest, which it also tried at 24 other places. Another learned potential climbed from 32 copies of the lowest tops. DFT tried 1 of the lowest paths, and a lower one may exist. Moves between sites and conformers are taken to be faster than the step. One calculator jumped between all these structures, which is the likely cause of any warning on its trajectory's energy.", "known_errors": ["Against 15 barriers of small molecules on Ru, Rh, Ir and NiAl, derived from measurements (three are those of functionals that match molecular beams, one of them RPBE), the mean absolute error was 0.41 eV (46% of the mean size) in rev-vdW-DF2, 0.50 (55%) in r²SCAN+rVV10, 0.35 (39%) in optB88-vdW and 0.16 (18%) in RPBE. On average rev-vdW-DF2 put the 7 from the gas 0.56 eV (77%) too low, the 5 splittings on the surface 0.29 eV (31%) too low and the 3 recombinations 0.28 eV (22%) too high. In rev-vdW-DF2, 29 differences between them of over 0.2 eV (0.87 on average) were 58% off, and 86% had the right sign. So rev-vdW-DF2 missed our pass mark (0.2 eV and 25%, with differences under 50% off and 85% right in sign). RPBE met it. Trends between faces are barely tested. No measured case had a halogen, a precursor or a large ligand, or was on Mo or a silicide.", "In all 26 whole reactions that were checked against tabulated enthalpies (of metal halides, carbonyls and RuO₄), all four methods put the way from the gaseous precursor to the film too far uphill, by a mean 1.6 to 1.9 eV a molecule (47% to 57% of the mean size). Their spread doesn't show this error, and how it's shared among the steps is unknown.", "A random 162 steps were searched again on PET-MAD alone, about three times as hard and from another seed. In rev-vdW-DF2 its top was over 0.1 eV lower (about 14% of a typical barrier) in 24, and that much higher in 11. Only 10 of the lower ones were converged saddles that lead to the products, and those were at most 0.5 eV lower.", "As a test of the program alone, VASP made r²SCAN+rVV10 single points on the same structures for 1099 steps of smaller fragments without spin. Its barriers differed from our DFT code's by a mean 0.004 eV (0.6% of their mean size), and by at most 0.03."], "outcome": "The top is a saddle that was converged on DFT's forces, with a negative curvature along its mode. DFT relaxations from its two sides gave the structures before and after it. Those could stop at 0.05 eV/Å, so either may be a shelf and no true minimum.", "top_above_the_reactants_eV": {"rev-vdW-DF2": 1.61, "r²SCAN+rVV10": 1.73, "optB88-vdW": 1.7, "RPBE": 1.64, "range": "0.12 eV, 7% of their mean size (0.12 eV without RPBE)"}, "reaction_energy_eV": {"rev-vdW-DF2": 1.26, "r²SCAN+rVV10": 1.12, "optB88-vdW": 1.2, "RPBE": 1.13, "range": "0.14 eV, 12% of their mean size (0.14 eV without RPBE)", "signs": "agree"}, "rates": {"about": "By transition-state theory, at kT/h over the highest in free energy of the top and the two sides, with no tunnelling, diffusion or count of equivalent paths. Where two fragments meet, a constant is per site, and is to be multiplied by both coverages. The adsorbate's atoms vibrate harmonically on a rigid slab, with imaginary modes and those under 50 cm⁻¹ raised to that, which understates the entropy of what is loosely bound.", "°C": [200, 300, 400], "forward": {"rev-vdW-DF2_zero_point_change_to_the_top_eV": -0.05, "rev-vdW-DF2_prefactor_over_the_top_at_300_°C_per_s": "1.3e+13", "log10_rate_constant_per_s": {"rev-vdW-DF2": [-3.6, -0.6, 1.5], "r²SCAN+rVV10": [-4.8, -1.6, 0.6], "optB88-vdW": [-4.4, -1.3, 0.9], "RPBE": [-3.9, -0.9, 1.3], "range": [1.2, 1.0, 0.9], "range_without_RPBE": [1.2, 1.0, 0.9]}}, "backward": {"rev-vdW-DF2_zero_point_change_to_the_top_eV": -0.01, "rev-vdW-DF2_prefactor_over_the_top_at_300_°C_per_s": "2.9e+12", "log10_rate_constant_per_s": {"rev-vdW-DF2": [8.8, 9.4, 9.9], "r²SCAN+rVV10": [6.1, 7.2, 8.0], "optB88-vdW": [7.2, 8.1, 8.8], "RPBE": [7.0, 8.0, 8.7], "range": [2.7, 2.2, 1.9], "range_without_RPBE": [2.7, 2.2, 1.9]}}}, "in_rev-vdW-DF2": {"apart": {"TiHNCl*": "Ti to 1 N and 4 Ti; Cl to 1 Ti; H to 1 Ti; N to 1 Ti", "TiNCl*": "Ti to 1 N and 4 Ti; Cl to 1 Ti; N to 1 Ti", "H*": "H to 1 Ti"}, "along_the_path": {"before": {"eV_against_the_top_on_the_structures_mesh": -1.56, "parting_Ti1–H3_Å": 1.8, "bonded": "Ti to 1 N and 4 Ti; Cl to 1 Ti; H to 1 Ti; N to 1 Ti"}, "top": {"eV_against_the_top_on_the_structures_mesh": 0.0, "parting_Ti1–H3_Å": 2.19, "bonded": "Ti to 1 N and 4 Ti; Cl to 1 Ti; H to 1 N and 1 Ti; N to 1 Ti"}, "after": {"eV_against_the_top_on_the_structures_mesh": -0.21, "parting_Ti1–H3_Å": 2.73, "bonded": "Ti to 1 N and 4 Ti; Cl to 1 Ti; H to 1 N; N to 1 Ti"}}, "at_the_top": {"bonds_to_the_slab_Å": {"Ti1–N(s)": [1.93], "Ti1–Ti(s)": [2.75, 2.79, 3.08, 3.27], "Cl2–Ti(s)": [2.68], "H3–N(s)": [1.32], "H3–Ti(s)": [1.93], "N4–Ti(s)": [1.87]}, "own_bonds_Å": {"Ti1–Cl2": 2.39, "Ti1–N4": 1.77}, "bader_charge_e": -0.5, "bader_charges_e": {"Ti1": 1.48, "Cl2": -0.73, "H3": -0.03, "N4": -1.23}, "work_function_eV": {"clean": 3.17, "with_it": 4.02}, "d_band_centre_of_the_bonded_atoms_when_clean_eV": 0.79, "largest_move_of_a_slab_atom_Å": 0.41, "wavenumbers_cm-1": "1225i 72 118 140 177 210 275 375 574 774 893 1279", "structure_Å": "Ti1 0.00 0.00 1.92; Cl2 0.85 -2.12 2.62; H3 -1.78 0.97 1.08; N4 0.05 1.77 2.04; Ti(s) 0.80 -2.22 -0.06; Ti(s) 0.05 2.16 0.21; Ti(s) 2.51 0.37 -0.14; Ti(s) -1.83 -0.55 -0.11; N(s) 0.34 -0.06 0.02; N(s) -2.19 1.63 0.01"}}, "run_times": ["a search for a fragment's poses with the learned potential PET-MAD (100 atoms): 527 s on 16 vCPUs (Intel Xeon).", "a search for a step's saddles with the learned potential PET-MAD (100 atoms): 1,001 s on 16 vCPUs (AMD EPYC).", "rev-vdW-DF2 search for a saddle and its ends in our DFT code, with the learned potential PET-MAD choosing the steps (100 atoms): 368 s on 16 vCPUs (AMD EPYC).", "rev-vdW-DF2 relaxation of a slab in our DFT code (96 atoms): 72 s on 16 vCPUs (Intel Xeon).", "rev-vdW-DF2 single point on a slab in our DFT code, with a search for lower electronic states, 3 runs (96 to 100 atoms): 50 to 317 s each on 16 vCPUs (AMD EPYC, Intel Xeon).", "r²SCAN+rVV10 single point on a slab in our DFT code, with a search for lower electronic states, 2 runs (96 to 100 atoms): 131 to 196 s each on 16 vCPUs (AMD EPYC).", "optB88-vdW single point on a slab in our DFT code, with a search for lower electronic states, 2 runs (96 to 100 atoms): 62 to 105 s each on 16 vCPUs (AMD EPYC, Intel Xeon).", "RPBE single point on a slab in our DFT code, with a search for lower electronic states, 2 runs (96 to 100 atoms): 47 to 81 s each on 16 vCPUs (Intel Xeon).", "searches for saddles and their ends with a learned potential, and not DFT (100 atoms): 6 s on one shared H100.", "rev-vdW-DF2 force constants of an adsorbate by finite differences in our DFT code (100 atoms): 292 s on 16 vCPUs (AMD EPYC)."]}